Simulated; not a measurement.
{"formula": "AgInTeSe", "space_group": "Cc", "property": "doping limits", "method": {"name": "r²SCAN+rVV10 supercells of the charged native defects, at one k-point, corrected for their size, and set against HSE06's band edges", "program": "VASP 6.6.1, with our DFT code for the band edges and the permittivity, and pydefect 0.10.1 for the correction", "known_error": "Where two crystals' limits differed by 0.75 eV or more, the one with the lower value had reached the higher measured carrier density in 26 of 26 p-type pairs, mostly against three oxides, and 36 of 47 n-type ones, and in wide gaps the limits can be too hopeful by 0.7 eV or more."}, "notes": ["A limit is the Fermi level at which the first of these native defects costs nothing, and says nothing of whether a dopant dissolves or is shallow.", "The remaining notes are on the crystal's structure and ground state.", "r²SCAN+rVV10 puts Cu's and Ag's filled d levels too high, so such a compound's gap is typically 0.6 to 1.1 eV too narrow, and can close.", "With spin–orbit coupling a gap in r²SCAN+rVV10 is usually too narrow, so it needn't be nearer the real one than the gap without."], "caution": "Some of these results are doubtful; see the notes after them.", "structure": {"cell": {"a": 8.888, "b": 8.899, "c": 7.527, "beta": 125.23}, "sites": [["Ag", "4a", 0, 0.1396, 0], ["In", "4a", 0.0198, 0.383, 0.4984], ["Te", "4a", 0.135, 0.1214, 0.7482], ["Se", "4a", 0.1362, 0.3796, 0.2495]], "relaxed_in": "r²SCAN+rVV10", "starting_structure": "a calculated one from the Open Quantum Materials Database"}, "values": {"host_band_gap_eV": 0.92, "p_type_limit_above_valence_band_eV": 0.03, "n_type_limit_below_conduction_band_eV": 0.02, "growth_for_these_limits": "the best for each doping"}, "ground_state": {"method": "r²SCAN+rVV10", "program": "our DFT code", "energy_above_hull_meV_per_atom": 7, "magnetic_order": "none"}, "notes_on_the_results": {"notes": ["The limits are from vacancies of Ag, In, Te and Se; interstitial Ag, In, Te and Se; the antisites Se on Ag, Se on In, Te on Ag, Te on In, Ag on Se, Ag on Te, In on Se, In on Te, In on Ag and Ag on In. Net charges are in brackets, with any spin. With its electrons paired, each is taken at its usual charges, or, if it has none, at growing charges of both signs, up to one that is too great for it, and beyond 4 only as far as its ions' full charges lead. Unpaired electrons are tried where one of those states has a level for them. A listed state needn't be the defect's stable one anywhere in the gap, and at a high charge may include carriers that the host traps beside it. The supercell has 48 atoms, and its images lie 11.7 Å apart. There, at one mean-value k-point, away from Γ, VASP relaxed 93 defect structures with PBEsol, and then, with r²SCAN+rVV10, each defect's best at each charge that it held. A relaxation stops, often at its first step in the second functional, once it is predicted to gain under 4 meV more in the first or 8 meV in the second, and that gain is counted. One that runs out of steps may have up to 50 meV left. The size correction (after Kumagai and Oba) uses a static permittivity of 10.3 to 11.2 by axis, from our DFT code's perturbation theory with r²SCAN. That functional gives this crystal a direct gap of only 0.48 eV, so the permittivity is a rough one, from a coarse k-mesh that avoids the points of high symmetry.", "Aligned by the mean electrostatic potential, HSE06's valence-band top lies 0.29 eV below r²SCAN+rVV10's, and its conduction-band bottom 0.20 eV above r²SCAN+rVV10's, whose gap is 0.43 eV with the supercell's settings. These values leave out spin–orbit coupling, which narrows the ground state's gap by 0.10 eV. The chemical potentials are bounded by the crystal's competing phases, calculated in our DFT code with r²SCAN+rVV10 at 0 K. Any lower form of its own formula is ignored. These energies put the crystal 7 meV per atom above its competing phases of other formulas, which is within the functional's error, so it is taken as level with them, which narrows the chemical potentials' range or fixes them.", "p-type limit: 0.03 eV, counted from the valence-band top into the gap. With the Fermi level there, In on Ag (2+) costs nothing. By HSE06's edges that is too near the edge to tell whether p-type doping is hindered. This is with chemical potentials, counted from the elements at 0 K, of −0.12 eV for Ag, −1.18 eV for In, 0.00 eV for Te and −0.35 eV for Se, in equilibrium with elemental Te, solid Ag₂Te from the Materials Project, solid AgIn₃Se₅ (structure by analogy) and solid AgInTe₂ from the Materials Project.", "In that growth, with the Fermi level at the valence-band top, the formation energies, in the order in which the donors would pin it, are −0.06 eV for In on Ag (2+), 0.33 eV for interstitial Ag (+), 1.95 eV for interstitial In (3+), 1.33 eV for Te on Ag (2+, spin 1/2), 2.01 eV for Te on Ag (3+), 0.86 eV for In on Ag (+, spin 1/2), 1.78 eV for the Te vacancy (2+), 1.78 eV for interstitial In (2+, spin 1/2), 2.72 eV for Ag on Te (3+), 1.82 eV for the Se vacancy (2+), 2.73 eV for In on Te (3+), 2.82 eV for In on Se (3+), 1.04 eV for Te on Ag (+), 1.19 eV for Te on In (+), 2.70 eV for In on Te (2+, spin 1/2), 2.83 eV for In on Se (2+, spin 1/2), 1.42 eV for Se on Ag (+), 3.16 eV for Ag on Te (2+, spin 1/2), 1.77 eV for Ag on Se (+), 1.87 eV for interstitial In (+), 1.88 eV for Se on In (+), 1.90 eV for Ag on Te (+), 2.45 eV for In on Se (+), 2.55 eV for the Te vacancy (+, spin 1/2), 2.57 eV for In on Te (+) and 2.61 eV for the Se vacancy (+, spin 1/2). Where a defect costs more at a greater charge, by these energies it never takes that charge with the Fermi level in the gap. In on Ag (2+) has 2 Se at 2.63 Å and 2 Te at 2.79 Å, where Ag had 2 Se at 2.64 Å and 2 Te at 2.78 Å.", "n-type limit: 0.02 eV, counted from the conduction-band bottom into the gap. With the Fermi level there, the Ag vacancy (−) costs nothing. By HSE06's edges that is too near the edge to tell whether n-type doping is hindered. This is with chemical potentials, counted from the elements at 0 K, of 0.00 eV for Ag, −0.81 eV for In, −0.24 eV for Te and −0.59 eV for Se, in equilibrium with elemental Ag, solid Ag₂Te from the Materials Project, solid AgIn₃Se₅ (structure by analogy) and solid AgInTe₂ from the Materials Project.", "In that growth, with the Fermi level at the conduction-band bottom, the formation energies, in the order in which the acceptors would pin it, are −0.02 eV for the Ag vacancy (−), 0.78 eV for Ag on In (2−), 1.73 eV for the In vacancy (3−), 1.58 eV for the In vacancy (2−, spin 1/2), 0.85 eV for Ag on In (−, spin 1/2), 1.70 eV for the Se vacancy (2−), 2.54 eV for the Te vacancy (2−), 3.93 eV for Ag on Te (3−), 4.03 eV for Ag on Se (3−), 1.45 eV for the Se vacancy (−, spin 1/2), 2.95 eV for interstitial Se (2−), 3.08 eV for Ag on Te (2−, spin 1/2), 4.76 eV for In on Te (3−), 4.98 eV for In on Se (3−), 3.54 eV for In on Te (2−, spin 1/2), 3.63 eV for interstitial Te (2−), 3.69 eV for In on Se (2−, spin 1/2), 1.93 eV for Ag on Se (−), 2.08 eV for the Te vacancy (−, spin 1/2), 2.16 eV for Ag on Te (−), 2.48 eV for interstitial Se (−, spin 1/2), 2.55 eV for In on Te (−), 2.60 eV for In on Se (−) and 3.20 eV for interstitial Te (−, spin 1/2). Where a defect costs more at a greater charge, by these energies it never takes that charge with the Fermi level in the gap. For a lower form of interstitial Te (2−) and a lower form of Ag on Se (3−) there is only a rough estimate from PBEsol, by which each would pin the Fermi level later. Around the Ag vacancy (−), its 2 nearest Se (at first 2.64 Å away) move about 0.15 Å inwards, and its 2 nearest Te (at first 2.78 Å away) move about 0.25 Å inwards.", "Se on Ag (3+), Se on Ag (2+), Se on In (3+), Se on In (2+), Te on In (3+), Te on In (2+), Ag on Se (3+), Ag on Se (2+), In on Se (5+), In on Se (4+), In on Te (5+) and In on Te (4+) are left out, since each doesn't hold that charge here, and takes electrons from the valence band or from distant atoms. Ag on Se (2−) is left out, since it doesn't hold that charge here, and gives electrons to the conduction band or to distant atoms. Whether a defect holds a charge was tested only in PBEsol or r²SCAN, so a state that is left out might be held with the Fermi level between r²SCAN's band edge and HSE06's. Both limits lie beyond r²SCAN's own band edges, so such a state could pin the Fermi level sooner. A hole or an electron in a wide orbital that is made of a band's own states is taken to move with that band's edge from r²SCAN to HSE06. The formation energies above include that change, which is 0.29 eV for In on Se (2+, spin 1/2), 0.40 eV for Ag on Se (3−), 0.20 eV for Ag on Te (2−, spin 1/2), 0.40 eV for In on Se (3−), 0.20 eV for In on Se (2−, spin 1/2), 0.40 eV for In on Te (3−) and 0.20 eV for In on Te (2−, spin 1/2)."]}, "run_times": {"this_property": ["Our DFT code, r²SCAN single point, 2 runs (8 atoms): 12 s (36 k-points) and 30 s (180 k-points) on 4 vCPUs (AMD EPYC).", "Our DFT code, r²SCAN single point with band energies (8 atoms, 100 k-points, bands at 146 k-points): 18 s on 16 vCPUs (AMD EPYC).", "Our DFT code, r²SCAN single point with band energies (8 atoms, 100 k-points, bands at 5 k-points): 19 s on 4 vCPUs (AMD EPYC).", "Our DFT code, HSE06 single point with band energies (8 atoms, 75 k-points, bands at 1 k-point): 2.7 min on 16 vCPUs (AMD EPYC).", "Our DFT code, HSE06 single point (8 atoms, 75 k-points): 2.3 min on 16 vCPUs (AMD EPYC).", "Our DFT code, r²SCAN single point with band energies (8 atoms, 75 k-points, bands at 4 k-points): 14 s on 4 vCPUs (AMD EPYC).", "Our DFT code, r²SCAN DFPT permittivity and Born charges with their ground state (8 atoms, 32 k-points): 2.3 min on 16 vCPUs (AMD EPYC).", "Our DFT code, r²SCAN DFPT Γ-point phonons with their ground state (8 atoms, 32 k-points): 12 min on 16 vCPUs (AMD EPYC).", "pydefect, finite-size charge corrections, 145 runs: 2 to 3 s each on 4 vCPUs (AMD EPYC), summing to 5.0 min.", "Its runs, timed or not, include those on the perfect crystal, and any on an element, but not those behind its hull of competing phases."]}}